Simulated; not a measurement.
{"material": "amorphous SiO₂/largely crystalline HfO₂ with an oxide layer of 75% Ba and 25% Yb", "family": "dipole layers between amorphous silica and largely crystalline hafnia", "design": {"dopant": "Yb", "codopant": "Ba", "share": 75}, "added_cations_1e14_per_cm2": {"Ba": 5.44, "Yb": 1.81}, "method": "Learned potentials made this structure. NEP89 quenched the two films, and PET-MAD relaxed them, and then, with every mass set to 25 u, melted the middle of the stack at 5000 K, held it at 3200 K for 4.5 ps, cooled it to 1400 K in 9 ps and then to 100 K, and relaxed it. r²SCAN in VASP at 420 eV (PAW, Γ point, dipole correction) then relaxed it for up to 12 steps, towards 0.12 eV/Å. Atoms tagged 0 stayed where the potentials put them, and those tagged 2 moved as one body. A threshold shift is the vacuum step of a blank, which is the same stack with a layer of HfO₂, less this stack's. The learned potential is poor for open 4f shells, so it melted Lu in place of Yb, and only the DFT relaxation tells the two apart. There Yb is trivalent, with its 4f electrons held in the core, so their levels are left out of the gap. Our DFT code has no PAW file of Eu, Gd or Yb with 4f in the core, so VASP calculated these cells. The undoped ones are our DFT code's.", "check_against_measurements": "This method missed its check: for six elements, differences between mean shifts were 0.32 V off, where 0.25 was allowed and predicting no change gives 0.44. That supports a large change's direction, and not its size. The other quantities are unchecked. No measured shift was compared for Ba. No measured shift was compared for Yb.", "limits": "There is no silicon channel, gate metal or fixed charge, and the layer was put at the interface by hand. The potentials have no explicit long-range electrostatics. PET-MAD's energies favour large dipoles more than r²SCAN's do, so it probably exaggerates differences between layers. The slab's free faces can set its gap. The melt's height is fixed by an assumed volume for each oxide, which the added thickness mostly repeats.", "note": "This is one small glass. Its step scatters from glass to glass by 0.6 to 1.2 V, depending on the layer, so only the mean of many is a prediction. A state's shares are of its weight inside VASP's PAW spheres, and another division would give other shares.", "zero_of_the_shifts": "The blank only adds HfO₂ to HfO₂, which should shift nothing, yet its vacuum step lies 0.26 ± 0.05 V from that of the stack with no layer, for an unknown cause. So the zero of these shifts is unsure by about that much, and those from the blank were mostly more negative than the measured ones.", "threshold_shift_of_all_cells_V": {"mean": -1.179, "standard_error": 0.086, "cells": 127, "mean_from_the_stack_with_no_layer": -0.911}, "r2SCAN": {"vacuum_step_hafnia_less_silica_eV": 0.061, "slab_gap_eV": 3.91, "highest_filled_state_shares": {"O": 0.88, "Si": 0.0, "Hf": 0.07, "Ba": 0.01, "Yb": 0.05}, "lowest_empty_state_shares": {"O": 0.57, "Si": 0.23, "Hf": 0.03, "Ba": 0.12, "Yb": 0.05}, "threshold_shift_V": -2.005, "largest_force_left_eV_per_angstrom": 0.513, "dopants": {"Ba": {"effective_coordination_number": 5.47, "oxygen_bond_angstrom": 2.719, "share_of_its_oxygens_on_Si": 0.72, "share_of_its_oxygens_on_Hf": 0.34}, "Yb": {"effective_coordination_number": 5.17, "oxygen_bond_angstrom": 2.186, "share_of_its_oxygens_on_Si": 0.38, "share_of_its_oxygens_on_Hf": 0.62}}, "Si_O_Si_bridges": 42, "oxygens_on_one_Si": 13, "O_O_bonds": 0}, "structure_from_the_learned_potentials": {"cell_angstrom": [10.5, 10.5, 30.0], "elements": "O O O O O Si Si O Si Si Si Si O O O O O O Si O O O Si O Si Si O Si Si O O O O O O Si O O O O Si O O O O Si Si Si O O O Si Si Si O O O O O O O Si O O O Si O O Si Si O O Hf Hf O Hf Hf O Hf O O O O O Hf O O O O Hf O O Hf Hf Hf Hf Hf O Hf O O Hf Hf O O O O O O O O Hf O O Hf O Hf O O O O O Hf O O Hf O O O O O Hf O O O O Hf O Hf O O O Hf O Ba O O Ba Ba O Ba Yb Ba Yb O O O Ba O O O", "tags": "11100010101011010011110001001100010111001110101101010011110111000111000021212112221112111112212111112221211122222222222121111112212221112112122211111111111111111", "positions_angstrom": [[7.392, 0.647, 10.166], [1.101, 8.002, 9.728], [0.124, 0.578, 12.372], [3.056, 2.138, 5.549], [9.836, 2.84, 7.841], [6.588, 8.017, 8.798], [9.312, 8.389, 15.084], [6.633, 6.939, 7.594], [2.727, 8.251, 9.646], [5.746, 5.693, 7.106], [8.149, 5.659, 14.001], [9.728, 3.36, 6.287], [9.525, 9.746, 10.693], [4.24, 2.879, 12.376], [7.892, 8.933, 8.643], [2.725, 0.839, 11.527], [4.562, 0.267, 6.716], [6.863, 2.815, 7.781], [7.992, 7.237, 11.302], [5.277, 2.89, 10.094], [9.281, 4.546, 14.027], [6.663, 7.344, 10.296], [1.737, 2.535, 6.382], [1.404, 1.349, 7.458], [3.181, 6.99, 6.961], [0.327, 6.638, 10.11], [0.522, 5.616, 8.79], [4.098, 9.515, 7.582], [9.313, 9.916, 12.375], [3.633, 1.116, 14.053], [2.936, 9.624, 8.734], [5.341, 8.984, 8.472], [10.031, 4.957, 6.412], [1.302, 2.95, 12.134], [1.696, 6.51, 6.56], [1.186, 1.448, 11.542], [3.452, 8.021, 11.018], [0.908, 5.785, 11.318], [3.284, 7.019, 8.596], [5.412, 4.876, 8.467], [3.967, 1.252, 12.512], [0.612, 1.729, 9.959], [7.802, 5.984, 12.365], [1.871, 3.975, 7.151], [5.264, 5.083, 11.615], [6.883, 3.196, 6.187], [0.153, 6.365, 16.958], [5.522, 3.544, 11.608], [3.531, 8.483, 6.46], [8.373, 7.113, 14.64], [0.426, 2.668, 5.426], [5.532, 5.396, 15.769], [5.512, 3.273, 8.581], [0.095, 1.511, 8.414], [9.22, 6.81, 10.318], [8.037, 8.576, 12.158], [9.878, 9.15, 13.748], [5.84, 6.595, 16.845], [6.562, 4.777, 6.057], [5.394, 0.53, 12.035], [8.087, 0.531, 12.701], [8.557, 10.16, 9.481], [9.449, 0.382, 8.316], [4.343, 6.039, 6.381], [8.344, 2.953, 5.579], [6.928, 1.03, 11.702], [6.903, 2.7, 11.963], [5.504, 4.141, 16.826], [0.892, 5.282, 7.252], [4.426, 1.811, 6.339], [4.299, 2.592, 7.762], [5.72, 2.302, 5.491], [7.376, 1.798, 24.144], [0.333, 2.825, 20.442], [2.123, 0.655, 24.563], [0.585, 8.21, 20.27], [3.875, 1.805, 24.143], [5.687, 1.659, 20.645], [9.119, 0.313, 19.361], [2.12, 5.908, 24.571], [0.372, 3.058, 22.564], [9.123, 8.348, 24.512], [5.641, 9.267, 20.835], [3.715, 3.979, 18.908], [3.839, 2.634, 20.428], [5.628, 0.655, 24.566], [2.126, 9.549, 20.953], [4.934, 8.969, 18.435], [4.195, 5.657, 14.904], [7.358, 2.863, 20.459], [0.128, 1.574, 18.733], [0.37, 5.584, 22.756], [3.87, 7.058, 24.141], [1.882, 0.276, 18.771], [9.123, 9.716, 23.034], [5.55, 5.151, 18.755], [7.505, 8.181, 20.459], [5.641, 4.241, 20.719], [9.013, 5.47, 19.236], [2.01, 1.708, 20.444], [9.12, 5.906, 24.574], [0.372, 1.801, 24.144], [5.624, 9.72, 23.038], [7.558, 9.415, 18.856], [5.622, 5.911, 24.57], [2.144, 4.173, 20.952], [0.064, 7.67, 15.93], [0.329, 4.358, 19.124], [7.375, 0.333, 22.746], [5.622, 3.097, 24.518], [9.124, 3.093, 24.526], [2.122, 9.722, 23.034], [2.12, 8.35, 24.507], [0.372, 8.31, 22.554], [7.373, 7.056, 24.143], [0.372, 0.337, 22.748], [9.122, 4.466, 23.051], [7.382, 3.056, 22.565], [5.619, 8.351, 24.513], [2.416, 8.762, 18.779], [3.874, 8.31, 22.555], [0.113, 9.568, 18.841], [2.162, 5.368, 19.347], [3.886, 1.028, 19.019], [9.115, 1.717, 20.828], [5.761, 0.254, 19.05], [7.513, 1.506, 18.847], [7.378, 8.305, 22.556], [3.872, 5.583, 22.758], [5.96, 0.543, 16.998], [3.876, 0.336, 22.75], [5.623, 4.471, 23.048], [2.125, 3.096, 24.518], [4.017, 6.492, 19.096], [9.007, 4.254, 20.916], [9.121, 9.511, 20.945], [0.371, 7.058, 24.14], [7.47, 4.114, 18.781], [3.752, 8.289, 20.166], [9.122, 0.65, 24.564], [6.97, 6.535, 19.468], [7.375, 5.582, 22.757], [2.12, 4.469, 23.047], [3.875, 3.058, 22.561], [3.045, 7.716, 16.589], [2.349, 0.278, 16.868], [9.212, 5.66, 17.189], [5.038, 7.546, 12.822], [2.879, 4.618, 10.325], [2.102, 6.884, 20.666], [7.722, 2.761, 16.526], [6.474, 8.749, 16.789], [2.147, 4.03, 14.494], [4.164, 0.363, 15.913], [9.302, 7.073, 20.415], [1.429, 5.475, 16.51], [0.602, 6.804, 18.515], [9.483, 3.874, 11.576], [6.776, 5.085, 14.707], [4.877, 8.993, 15.328], [8.382, 9.301, 15.997]]}, "structure_after_r2SCAN": {"cell_angstrom": [10.5, 10.5, 30.0], "elements": "O O O O O Si Si O Si Si Si Si O O O O O O Si O O O Si O Si Si O Si Si O O O O O O Si O O O O Si O O O O Si Si Si O O O Si Si Si O O O O O O O Si O O O Si O O Si Si O O Hf Hf O Hf Hf O Hf O O O O O Hf O O O O Hf O O Hf Hf Hf Hf Hf O Hf O O Hf Hf O O O O O O O O Hf O O Hf O Hf O O O O O Hf O O Hf O O O O O Hf O O O O Hf O Hf O O O Hf O Ba O O Ba Ba O Ba Yb Ba Yb O O O Ba O O O", "tags": "11100010101011010011110001001100010111001110101101010011110111000111000021212112221112111112212111112221211122222222222121111112212221112112122211111111111111111", "positions_angstrom": [[7.437, 0.621, 10.173], [1.048, 8.021, 9.613], [0.184, 0.476, 12.363], [3.056, 2.138, 5.549], [9.836, 2.84, 7.841], [6.588, 8.017, 8.798], [9.183, 8.233, 14.897], [6.633, 6.939, 7.594], [2.67, 8.242, 9.607], [5.746, 5.693, 7.106], [8.002, 5.581, 13.848], [9.728, 3.36, 6.287], [9.592, 9.726, 10.642], [4.304, 2.754, 12.369], [7.892, 8.933, 8.643], [2.763, 0.767, 11.447], [4.562, 0.267, 6.716], [6.863, 2.815, 7.781], [7.978, 7.227, 11.192], [5.36, 2.823, 10.084], [9.191, 4.545, 13.928], [6.605, 7.31, 10.256], [1.737, 2.535, 6.382], [1.404, 1.349, 7.458], [3.181, 6.99, 6.961], [0.263, 6.675, 10.044], [0.522, 5.616, 8.79], [4.098, 9.515, 7.582], [9.355, 9.852, 12.312], [3.616, 0.947, 13.989], [2.936, 9.624, 8.734], [5.341, 8.984, 8.472], [10.031, 4.957, 6.412], [1.353, 2.854, 12.186], [1.696, 6.51, 6.56], [1.223, 1.379, 11.525], [3.32, 7.937, 11.003], [0.761, 5.878, 11.323], [3.284, 7.019, 8.596], [5.412, 4.876, 8.467], [4.001, 1.133, 12.458], [0.603, 1.702, 9.967], [7.846, 5.969, 12.216], [1.871, 3.975, 7.151], [5.342, 4.991, 11.581], [6.883, 3.196, 6.187], [-0.132, 5.967, 16.553], [5.57, 3.451, 11.604], [3.531, 8.483, 6.46], [8.006, 7.077, 14.538], [0.426, 2.668, 5.426], [5.259, 5.022, 15.229], [5.512, 3.273, 8.581], [0.095, 1.511, 8.414], [9.154, 6.866, 10.139], [8.01, 8.587, 12.012], [9.873, 8.944, 13.597], [5.534, 6.167, 16.361], [6.562, 4.777, 6.057], [5.446, 0.426, 12.018], [8.146, 0.474, 12.705], [8.58, 10.143, 9.469], [9.449, 0.382, 8.316], [4.343, 6.039, 6.381], [8.344, 2.953, 5.579], [6.972, 0.959, 11.707], [6.941, 2.611, 11.999], [5.138, 3.693, 16.177], [0.892, 5.282, 7.252], [4.426, 1.811, 6.339], [4.299, 2.592, 7.762], [5.72, 2.302, 5.491], [6.994, 1.351, 23.489], [-0.038, 2.391, 19.799], [1.741, 0.208, 23.908], [0.176, 7.768, 19.736], [3.493, 1.358, 23.488], [5.281, 1.241, 20.042], [8.766, -0.14, 18.744], [1.738, 5.462, 23.916], [-0.01, 2.611, 21.91], [8.741, 7.901, 23.857], [5.242, 8.826, 20.173], [3.33, 3.558, 18.214], [3.466, 2.231, 19.761], [5.246, 0.208, 23.911], [1.756, 9.094, 20.298], [4.607, 8.614, 17.683], [3.918, 5.286, 14.381], [6.986, 2.412, 19.843], [-0.28, 1.163, 18.102], [-0.012, 5.137, 22.101], [3.488, 6.612, 23.486], [1.491, -0.122, 18.135], [8.741, 9.269, 22.379], [5.182, 4.717, 18.145], [7.138, 7.712, 19.862], [5.236, 3.795, 20.07], [8.596, 5.031, 18.674], [1.663, 1.28, 19.748], [8.738, 5.46, 23.919], [-0.01, 1.354, 23.489], [5.242, 9.272, 22.383], [7.195, 8.953, 18.29], [5.24, 5.464, 23.915], [1.794, 3.73, 20.286], [-0.119, 7.298, 15.565], [-0.071, 3.944, 18.537], [6.993, -0.114, 22.091], [5.24, 2.65, 23.863], [8.742, 2.646, 23.871], [1.74, 9.275, 22.38], [1.738, 7.903, 23.852], [-0.01, 7.863, 21.899], [6.991, 6.608, 23.488], [-0.01, -0.11, 22.093], [8.74, 4.019, 22.396], [7.0, 2.609, 21.91], [5.237, 7.904, 23.858], [2.146, 8.41, 18.046], [3.492, 7.864, 21.9], [-0.205, 9.144, 18.313], [1.786, 4.976, 18.703], [3.575, 0.622, 18.26], [8.762, 1.267, 20.209], [5.431, -0.19, 18.511], [7.144, 1.052, 18.313], [6.996, 7.858, 21.901], [3.49, 5.136, 22.103], [5.8, 0.11, 16.462], [3.494, -0.11, 22.095], [5.241, 4.024, 22.393], [1.743, 2.649, 23.863], [3.659, 6.072, 18.461], [8.615, 3.788, 20.29], [8.738, 9.057, 20.319], [-0.011, 6.61, 23.485], [7.089, 3.666, 18.159], [3.347, 7.86, 19.499], [8.74, 0.203, 23.909], [6.596, 6.074, 18.887], [6.993, 5.136, 22.102], [1.738, 4.022, 22.392], [3.493, 2.611, 21.906], [2.795, 7.245, 15.919], [1.843, 0.148, 16.247], [8.904, 5.3, 16.656], [5.1, 7.476, 12.624], [2.899, 4.797, 10.671], [1.767, 6.493, 20.031], [7.375, 2.132, 15.948], [6.314, 8.335, 16.286], [2.296, 3.155, 14.849], [3.886, -0.14, 15.745], [8.884, 6.609, 19.883], [1.234, 5.092, 16.336], [0.179, 6.427, 18.098], [9.554, 3.854, 11.579], [6.576, 4.89, 14.253], [4.714, 8.614, 14.844], [8.337, 9.216, 15.818]]}, "run_times": ["melt and quench of 2 cells with the learned potential PET-MAD, 64 runs (161 atoms): 2,278 to 5,481 s each on 4 vCPUs (AMD EPYC, Intel Xeon).", "r²SCAN relaxation in VASP, 127 runs (161 atoms): 1,347 to 9,140 s each on 16 vCPUs (AMD EPYC, Intel Xeon).", "HSE06 single point in VASP, 4 runs (161 atoms): 1,898 to 2,344 s each on 16 vCPUs (AMD EPYC)."]}